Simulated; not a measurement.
{"formula": "Sr3Se2S", "space_group": "Immm", "property": "orbital make-up of the electronic states", "method": {"name": "r²SCAN+rVV10, with Löwdin's projections of the states", "program": "our DFT code", "known_error": "In our tests on 61 crystals, our DFT code and VASP agreed within 0.05 eV on a centre and 1 point on a share nine times in ten, but another choice of orbitals often changes a share by 10 to 60% of itself, and typically moves a centre by 0.1 eV, or by 0.3 for an early metal's d and 0.7 for a metal's p."}, "notes": ["Our DFT code projects the states on free atoms' orbitals, made orthogonal by Löwdin's method, and our own script averages over energy, so counts and shares are approximate.", "A shell's centre is the mean energy of the middle 80% of its filled states, over all its element's atoms, and its marks are the means around their 10% and 90% points. Its count includes its share of the bonds, so a formally empty shell has one too.", "Energies are from the valence-band top, and states are counted down to −17 eV. A shell may have gaps between its marks, so its centre is a mean and needn't be a level. Weight in a distant band can pull a mark far out, and the centre too.", "The shares of the highest filled and the lowest empty state are means over any states that are degenerate with them. Those within 0.3 eV can differ, since a flatter band nearby can outweigh that state.", "The rest of the states lies in shells that aren't named, such as most elements' outer s, or in no orbital, as between the atoms. Most metals' empty p shells aren't projected on, so their neighbours' counts and shares take in part of that weight.", "The empty d shell of Sr is projected on for the shares, and not for the counts.", "The d shell of Sr is wide enough to take in part of the neighbours' states, so its weight in the filled states can be too high.", "These states are calculated without spin–orbit coupling, which would split Se 4p.", "The remaining notes are on the crystal's structure and ground state.", "The gap in r²SCAN+rVV10 is typically 20 to 30% too narrow, by our tests."], "structure": {"cell": {"a": 4.357, "b": 6.173, "c": 13.086}, "sites": [["Sr", "2a", 0, 0, 0], ["Sr", "4i", 0, 0, 0.3389], ["Se", "4j", 0.5, 0, 0.1677], ["S", "2d", 0.5, 0, 0.5]], "relaxed_in": "r²SCAN+rVV10", "starting_structure": "a calculated one from the Alexandria database"}, "values": {"filled_shells": {"Se 4p": {"electrons_per_atom": 5.5, "centre_eV": -1.14, "lower_mark_eV": -2.1, "upper_mark_eV": -0.5}, "S 3p": {"electrons_per_atom": 5.5, "centre_eV": -1.32, "lower_mark_eV": -2.1, "upper_mark_eV": -0.7}}, "shares_within_0.3_eV_of_the_valence_band_top_percent": {"Se 4p": 72, "S 3p": 21, "Sr 4d": 5, "the rest": 2}, "shares_within_0.3_eV_of_the_conduction_band_bottom_percent": {"Sr 4d": 95, "Se 4p": 1, "S 3p": 1, "the rest": 3}, "shares_of_the_highest_filled_state_percent": {"Se 4p": 80, "S 3p": 18, "the rest": 1}, "shares_of_the_lowest_empty_state_percent": {"Sr 4d": 98, "the rest": 2}}, "ground_state": {"method": "r²SCAN+rVV10", "program": "our DFT code", "energy_above_hull_meV_per_atom": 7, "magnetic_order": "none"}, "run_times": {"this_property": ["Our DFT code, r²SCAN+rVV10 single point with density of states, 2 runs (6 atoms, 6×6×6 k-mesh, 14×14×14 k-mesh for the density of states): 20 to 22 s each on 16 vCPUs (AMD EPYC).", "Of these, the runs added for the analysis of the shells (methods run: r²SCAN+rVV10) used 5.3 vCPU-minutes.", "Of these, the runs added for the analysis of the band edges (methods run: r²SCAN+rVV10) used 5.9 vCPU-minutes.", "A calculation may also rest on runs that weren't added for it."]}}